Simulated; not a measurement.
{"formula": "MgPd3Au2", "space_group": "P-62m", "property": "relaxed structure and formation energy", "method": {"name": "r²SCAN", "program": "dft", "known_error": "On alloys and other crystals with few anions or none in our tests, it missed measured formation enthalpies by 0.05 eV per atom and volumes by 1.5% on average. Its competing phases and elements may have used any of our builds. Put on one zero, their energies agreed within 0.13 meV per atom in nine of ten, but about one magnetic run in fifty ended in another state."}, "notes": ["A learned potential took the relaxation's first steps, and DFT finished it. No distortion of lower symmetry was looked for, except any that an order of spins or orbitals brings, so the crystal may be unstable against one.", "The values with spin–orbit coupling rest on a further run, with no atom moved. All the others leave it out.", "The hull is built from a list of measured and predicted phases of these elements, in the same method. Most of those were relaxed by a learned potential and then loosely by DFT, which in a few left the potential's cell as it was.", "In our tests the cohesive energies of 22 transition metals missed by 0.4 eV per atom on average, and a compound carries its elements' errors in proportion.", "The states at the Fermi level are averaged over about 0.1 eV.", "The formation energy is relative to hcp Mg, fcc Pd (ferromagnetic in r²SCAN, unlike the real metal; the moments lower that metal by about 10 meV per Pd atom) and fcc Au."], "structure": {"cell": {"a": 4.918, "c": 4.581}, "sites": [["Mg", "1a", 0, 0, 0], ["Pd", "3g", 0.3367, 0, 0.5], ["Au", "2c", "1/3", "2/3", 0]], "relaxed_in": "r²SCAN", "before_relaxation": {"source": "a calculated one, made by putting other elements into a structure from the Materials Project or the Crystallography Open Database and relaxing it with the learned potential PET-OMat", "space_group": "P-62m", "cell": {"a": 4.951, "c": 4.633}, "sites": [["Mg", "1a", 0, 0, 0], ["Pd", "3g", 0.3361, 0, 0.5], ["Au", "2c", "1/3", "2/3", 0]]}}, "values": {"formation_energy_eV_per_atom": -0.361, "energy_above_hull_meV_per_atom": 53, "cohesive_energy_eV_per_atom": 3.84, "band_gap_eV": 0.0, "states_at_fermi_level_per_eV_per_atom": 0.36, "unenhanced_sommerfeld_coefficient_mJ_per_K2_per_mol_of_atoms": 0.85, "density_g_per_cm3": 12.76, "volume_Å3_per_atom": 15.99, "magnetic_order": "none", "formation_energy_with_spin_orbit_eV_per_atom": -0.365, "band_gap_with_spin_orbit_eV": 0.0, "states_at_fermi_level_with_spin_orbit_per_eV_per_atom": 0.37, "dimensions_of_bonding": 3, "is_polar": false, "nearest_neighbours_Å": {"Pd–Au": 2.81, "Mg–Pd": 2.83}, "neighbours": {"Mg": "6 Pd at 2.83 Å and 6 Au at 2.84 Å [anticuboctahedron]", "Pd": "4 Au at 2.81 Å, 6 Pd (4 at 2.83 and 2 at 2.87 Å) and 2 Mg at 2.83 Å [anticuboctahedron]", "Au": "6 Pd at 2.81 Å, 3 Au at 2.84 Å and 3 Mg at 2.84 Å [anticuboctahedron]"}, "lowest_mixture_of_other_formulas": [{"formula": "Mg2Pd3Au3", "space_group": "Pmmm", "share_of_atoms": 0.444, "formation_energy_eV_per_atom": -0.554, "structure_is_from": "OQMD"}, {"formula": "MgPd5Au2", "space_group": "Pbam", "share_of_atoms": 0.444, "formation_energy_eV_per_atom": -0.319, "structure_is_from": "OQMD"}, {"formula": "PdAu", "space_group": "I4_1/amd", "share_of_atoms": 0.111, "formation_energy_eV_per_atom": -0.111, "structure_is_from": "our own calculations"}], "energy_above_that_mixture_meV_per_atom": 39}, "notes_on_the_results": {"notes": ["The crystal lies 53 meV per atom above another structure of this formula, one built by analogy with a form of Pd₃Au₂Cd, in space group Cmmm. That structure has a formation energy of −0.414 eV per atom and 15.9 Å³ per atom, and is listed with 6 atoms in its primitive cell. On its own mesh of k-points, that structure's gap is zero in r²SCAN.", "No lower state came from starting with parallel spins."]}, "run_times": {"relaxation_and_ground_state": ["r²SCAN single point, 5 runs (6 atoms): from 8 s (5×5×5 k-mesh, spin-polarised) to 17 s (1,100 k-points) on 4 vCPUs (AMD EPYC), summing to 55 s.", "r²SCAN relaxation (6 atoms, 8×8×8 k-mesh, 5 steps): 18 s on 4 vCPUs (AMD EPYC).", "r²SCAN single point with band energies (6 atoms, 576 k-points, bands at 200 k-points): 25 s on 4 vCPUs (AMD EPYC).", "r²SCAN single point with density of states (6 atoms, 252 k-points, 2,016-point k-mesh for the density of states): 17 s on 4 vCPUs (AMD EPYC).", "r²SCAN+SOC single point with density of states (6 atoms, 252 k-points, 2,016-point k-mesh for the density of states): 16 s on 16 vCPUs (AMD EPYC).", "Together these used 12 vCPU-minutes."]}}